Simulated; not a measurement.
{"formula": "GdYV2O8", "space_group": "I-4m2", "property": "refractive index and optical absorption", "method": {"name": "r²SCAN by independent particles, moved to HSE06's gap, without excitons, local fields, phonons or spin–orbit coupling", "program": "dft", "known_error": "We have no test on magnets, and in our tests on 54 other crystals with direct gaps over 1.2 eV, it missed the refractive index measured below the gap by 3% on average."}, "notes": ["In a magnet one shift for all transitions is crude, and those within an ion's own shell, which colour many such crystals, are missing. r²SCAN misplaces the f levels of Gd, so the transitions from or to them are unreliable.", "The onsets share the error of HSE06's gap. In our tests on 35 oxides of early transition metals to which it gave over 4 eV, HSE06's gap was always wider than the measured one, mostly an edge of absorption, by 1.0 eV on average.", "The remaining notes are on the crystal's structure and ground state.", "In a wide-gap oxide of Ti, V, Nb, Ta, Mo or W, the gap in r²SCAN is typically 0 to 15% below the measured edge of absorption, by our tests.", "r²SCAN can choose the wrong magnetic order, or give one to a crystal that really has none."], "caution": "The crystal's structure or ground state is in some doubt; see the notes after the results.", "values": {"refractive_index_at_long_wavelengths": 2.04, "electronic_permittivity": 4.15, "refractive_index_at_589_nm": 2.09, "refractive_index_at_589_nm_by_polarisation": {"across c": 2.03, "along c": 2.21}, "birefringence_at_long_wavelengths": 0.164, "birefringence_at_589_nm": 0.179, "abbe_number": 28, "onset_of_direct_absorption_at_1_per_μm_eV": 4.81, "onset_above_band_gap_eV": 0.34, "onset_of_direct_absorption_at_10_per_μm_eV": 5.22, "direct_absorption_at_589_nm_per_μm": 0, "efficiency_of_an_ideal_solar_cell_0.5_μm_thick_by_direct_absorption_percent": 0.0}, "structure": {"cell": {"a": 7.173, "c": 6.311}, "sites": [["Gd", "2a", 0, 0, 0], ["Y", "2c", 0, 0.5, 0.25], ["V", "2b", 0, 0, 0.5], ["V", "2d", 0, 0.5, 0.75], ["O", "8i", 0.1843, 0, 0.6713], ["O", "8i", 0.318, 0, 0.0759]], "relaxed_in": "r²SCAN", "starting_structure": "a calculated one from the Materials Project"}, "ground_state": {"method": "r²SCAN", "program": "dft", "energy_above_hull_meV_per_atom": 1, "magnetic_order": "ferromagnetic", "kind_of_order_is_decided_in_this_method": false}, "notes_on_the_results": {"notes": ["Every transition is moved up by 1.15 eV, which makes the least direct gap 4.47 eV, as in HSE06. That is also its band gap.", "The transition across r²SCAN's least direct gap, at Γ, is forbidden or nearly so: its Kane energy 2|p|²/m is under 0.01 eV. The first transition at that point whose mean Kane energy is 1 eV or more lies 0.41 eV higher.", "Direct absorption that is under 1 per μm, but can still matter in a thick piece, begins at the least direct gap of 4.47 eV.", "Some polarisation reaches 1 per μm at 4.75 eV, and at 4.85 eV all of them do, a spread of 0.10 eV. By axis, it is first reached at 4.75 eV across c and 4.85 eV along c.", "Up to 11 eV, the mean ε₂, smoothed by 0.1 eV, has peaks of 6.1 at 5.6 eV, 4.0 at 6.3 eV, 6.0 at 7.9 eV and 5.0 at 10.2 eV.", "The remaining notes are on the crystal's structure and ground state.", "The magnetic order is undecided, since the lowest states are too close to rank with confidence."]}, "run_times": {"this_property": ["HSE06 single point (12 atoms, 32 k-points, spin-polarised): 34 s on 16 vCPUs (Intel Xeon).", "r²SCAN single point with independent-particle optics (12 atoms, 256 k-points, 118 bands, k·p interpolation between the k-points, spin-polarised): 2.8 min on 4 vCPUs (Intel Xeon).", "r²SCAN single point with independent-particle optics (12 atoms, 256 k-points, 1 k-point for the optics, 47 empty bands, spin-polarised): 2.4 min on 4 vCPUs (Intel Xeon).", "Together these used 30 vCPU-minutes."]}}